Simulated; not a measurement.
{"formula": "SnSe", "space_group": "Pnma", "property": "point defect", "of": {"defect": "Sb on Sn's site"}, "method": {"name": "HSE06 supercell at one k-point, with the atoms held where r²SCAN+rVV10 left them after a search in PBEsol, and corrected for its size", "program": "VASP 6.6.1, with our DFT code for the band gap and the permittivities, and pydefect 0.10.1 for the correction"}, "notes": ["Charges from +1 to −1 were calculated, in a supercell of 48 atoms whose images lie 10.0 Å apart. There, at one mean-value k-point, away from Γ, VASP relaxed ten defect structures with PBEsol, and then, with r²SCAN+rVV10, the best at each charge that the defect held. A relaxation stops, often at its first step in the second functional, once it is predicted to gain under 4 meV more in the first or 8 meV in the second, and that gain is counted. One that runs out of steps may have up to 50 meV left. The size correction (after Kumagai and Oba) uses a static permittivity of 26 to 37 by axis.", "Only the nearest neighbours are listed, so longer bonds may be left out.", "A shallow level's depth isn't the hybrid's own, since the model takes its mass and permittivity from the study in r²SCAN."], "caution": "Some of these results are doubtful; see the notes after them.", "values": {"host_band_gap_eV": 1.04, "stable_charges": [1, 0], "transition_levels": [{"charges": "+1/0", "above_valence_band_eV": 1.04, "below_conduction_band_eV": 0.0, "kind": "shallow donor"}]}, "structure": {"cell": {"a": 11.528, "b": 4.121, "c": 4.577}, "sites": [["Sn", "4c", 0.1179, 0.25, 0.1162], ["Se", "4c", 0.3536, 0.25, 0.0145]], "relaxed_in": "r²SCAN+rVV10", "starting_structure": "a calculated one from the Open Quantum Materials Database"}, "ground_state": {"method": "r²SCAN+rVV10", "program": "our DFT code", "energy_above_hull_meV_per_atom": 0, "magnetic_order": "none"}, "notes_on_the_results": {"notes": ["VASP then ran HSE06 on three of the defect's structures and on the perfect cell, with the atoms held. Those are the states that were stable in r²SCAN or might become so, and the hybrid hasn't tested any other charge. The valence-band top is the perfect cell's highest level, moved by r²SCAN's step from its k-point to the true top, and the gap of 1.0 eV is HSE06's by our DFT code. These values leave out spin–orbit coupling, which narrows the ground state's gap by 0.03 eV.", "As the Fermi level rises through the gap, the defect's charge goes from +1 to 0. (+1/0) is shallow: no deeper state of its electron was found, and a hydrogen-like model with a calculated band mass of 0.24 free-electron masses binds it by under 0.01 eV. No negative state was found to be stable in the gap (though the crossing (+1/−1) lies only 0.08 eV inside the conduction band).", "Counting from the valence-band top, the study from r²SCAN+rVV10's energies, in the same gap, has (+1/0) shallow, under 0.01 eV from the conduction-band bottom by a hydrogen-like model.", "At a charge of +1, it has 3 Se at 2.64 Å, where Sn had 3 Se at 2.77 Å.", "At a charge of −1 the extra electrons spread widely from each of the search's usual starting structures that settled in PBEsol, whose conduction band lies too low. So four distorted starting structures were relaxed again at a k-point where that band lies 0.41 eV higher. The lowest structure that kept those electrons localised wasn't the best at that charge back at the usual k-point. A DX centre isn't ruled out.", "The remaining notes are on the crystal's structure and ground state.", "The crystal's relaxation began in space group Pmc2_1 with 8 atoms in the primitive cell, and ended within 0.03 Å of the higher symmetry of space group Pnma.", "At its size, the gap in r²SCAN+rVV10 is typically 20 to 40% too narrow, by our tests, and can be under half the real one."], "on_the_method": {"known_error": "Twenty donors' levels were 0.13 eV from measured ones on average, but the eight deeper than 0.1 eV were 0.3 off and the worst 1.2."}}, "run_times": {"this_property": ["Our DFT code, r²SCAN single point, 2 runs (8 atoms): 8 s (48 k-points) and 13 s (192 k-points) on 4 vCPUs (AMD EPYC).", "Our DFT code, r²SCAN single point with band energies, 3 runs (8 atoms, 48 k-points): from 11 s (bands at 27 k-points) to 17 s (bands at 50 k-points) on 4 vCPUs (AMD EPYC), summing to 45 s.", "Our DFT code, HSE06 single point with band energies (8 atoms, 72 k-points, bands at 5 k-points): 94 s on 16 vCPUs (AMD EPYC).", "Our DFT code, r²SCAN single point with band energies (8 atoms, 96 k-points, bands at 4 k-points): 16 s on 4 vCPUs (Intel Xeon).", "Our DFT code, r²SCAN DFPT Γ-point phonons, permittivity and Born charges with their ground state (8 atoms, 100 k-points, 440-point k-mesh for the density and further k-points of its own for the field's response): 2.2 min on 16 vCPUs (AMD EPYC).", "pydefect, finite-size charge corrections, 13 runs: 2 to 3 s each on 4 vCPUs (AMD EPYC), summing to 37 s.", "Its runs, timed or not, include those on the perfect crystal, and the semilocal search for the defect's structures."]}}